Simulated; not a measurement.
{"title": "Dissociative adsorption, on bare Au(111): Ti(NMe₂)₄ dissociates at its bond to NMe₂", "sort": "dissociative adsorption", "process": "Steps of this sort occur in chemical vapour and atomic layer deposition. These molecules and this surface are one of many combinations that were calculated for comparison, and need not be a working process.", "equation": "Ti(NMe₂)₄ → Ti(NMe₂)₃* + NMe₂*", "notation": "A star marks what is bound to the surface. NMe₂ is dimethylamido.", "surface": "bare Au(111)", "molecules": ["Ti(NMe₂)₄, tetrakis(dimethylamido)titanium (TDMAT)"], "series": [{"series": "on several surfaces: Ti(NMe₂)₄ dissociates at its bond to NMe₂", "what_changes": "the surface", "here": "bare Au(111)"}, {"series": "on bare Au(111): TiL₄ dissociates at its bond to L", "what_changes": "the ligand L", "here": "NMe₂"}], "method": {"slab": "The slab was cut from the bulk crystal, with 4 atomic layers. The lowest 2 are held at the bulk's places. The cell has r²SCAN+rVV10's own lattice constants. The slab lacks the real face's herringbone reconstruction. For this record DFT relaxed all but the 32 held atoms of the slab's 64 (Au₆₄), in a periodic cell of 11.60 by 11.60 Å at 120° (1.16 nm²) that is 27.5 Å high.", "dft": "Plane-wave PAW DFT in our DFT code, with a cutoff of 510 eV (around which the plane waves fade out), a 4×4 mesh of k-points shifted from Γ by 0.5 and 0.5 of a step, Gaussian smearing of 0.2 eV and a dipole correction. Each gas is one molecule in a box, at the same cutoff. Structures were converged on r²SCAN+rVV10's own forces, to 0.03 eV/Å unless a doubt says otherwise, by our optimiser, in which a learned potential only chooses the next point. Each energy is then a single point with a search for lower electronic states, magnetic ones included. The values in rev-vdW-DF2 and RPBE are such single points on r²SCAN+rVV10's structures, and not those methods' own minima or saddles. RPBE has no dispersion term, so can put a state that dispersion binds, as it does a large adsorbed molecule, far too high.", "search": "Paths were searched with the potential PET-MAD (PET-MAD-S 1.6, learned from r²SCAN without spin), with D3(BJ) added. From 6 choices of reacting atoms it relaxed 224 poses with the bonds half made, tried to climb from 32 of them to saddles, and drove the bonds from 52 other starts, and found 11 paths, repeats included. The choices were of these sorts: over one Au atom; with the molecule's Ti brought to an Au atom bonded to nine Au, and its N to an Au atom bonded to nine Au; with only the ligand brought to an Au atom bonded to nine Au. A second learned potential made 188 further searches for saddles and relaxed 200 poses of the adsorbed gas. 7 of the lowest paths were then tried in DFT. The record gives one that runs downhill from the gas if there is one, and otherwise the lowest, preferring those without side reactions. Each saddle has a negative curvature in DFT, and was followed down on both sides. A lower path, or another reaction altogether, may exist. Any barrier between the gas and the path's start wasn't searched for in DFT.", "zero_point_terms": "They are harmonic, from the vibrations of 15 atoms at and around the reacting bonds, with all the others held. Each is for r²SCAN+rVV10's own states, and needn't suit a method whose value is between others. None is given for a value whose free molecule isn't wholly among those atoms.", "warnings": "The optimiser's points go through the program's interface for dynamics, which can warn of a trajectory's energy whenever the search jumps to an unrelated structure. A real change of electronic state at a given structure shows against its single point, and is then listed as a doubt."}, "known_errors": ["This sort of step missed our check against measurements. Against 10 barriers from the gas to the dissociation of H₂, CH₄ and NH₃ on elemental metals, derived from experiments, r²SCAN+rVV10 was off by 0.34 eV on average (55% of their mean size), and too low in 9. Of 24 differences over 0.3 eV between those cases, r²SCAN+rVV10 had the right sign in 24, and was off by 0.26 eV (35%) on average. Most of the references are for a rigid face, where ours relaxes. That of H₂ on Ru is on the way in from the gas, where ours is a later saddle. No precursor was checked.", "In 97 random steps of this kind, searched with one potential, a second search with twice the tries found a path more than 0.1 eV lower, or one with no barrier, in 16, where barriers averaged 0.9 eV. Three slower ones hadn't ended, and neither search can find a mechanism that wasn't among its routes.", "On our structures, mostly of non-metals, VASP's single points repeated 133 of r²SCAN+rVV10's barriers to 0.008 eV on average (1% of their mean size), and 159 reaction energies to 0.012 eV (1%). A finer k-mesh moved such values by under 0.01 eV on average (under 1%), and by 0.17 eV at most.", "Energies are electronic ones, extrapolated to no smearing, with no zero-point, thermal or entropy terms and no spin–orbit coupling. They hold for this slab and coverage, and the slab's size wasn't varied for this case."], "doubts": ["Some of these results are doubtful; see the notes after them."], "reacting_bonds": {"site_and_mechanism": "with the molecule's Ti brought to an Au atom bonded to nine Au, and its N to an Au atom bonded to nine Au", "bonds_to_break": ["Ti65–N76"], "pairs_that_the_search_drew_together": ["Ti65–Au64", "N76–Au63"]}, "outcome": "One saddle was found on the path.", "values": [{"quantity": "barrier", "definition": "The energy of the saddle less that of the path's start.", "eV": {"r²SCAN+rVV10": 0.95, "rev-vdW-DF2": 0.9, "RPBE": 0.76}, "agreement": "The slab's 2 methods with dispersion span 0.05 eV, or 5% of r²SCAN+rVV10's value.", "zero_point_term_to_add_eV": {"r²SCAN+rVV10": -0.01}}, {"quantity": "saddle's energy from the gas", "definition": "The energy of the saddle less that of the reactants apart. It's negative where the saddle lies below the gas's level.", "eV": {"r²SCAN+rVV10": -0.58, "rev-vdW-DF2": -0.14, "RPBE": 2.45}, "agreement": "The slab's 2 methods with dispersion agree on the sign, and span 0.44 eV, or 76% of r²SCAN+rVV10's value. RPBE, without dispersion, has the opposite sign to r²SCAN+rVV10."}, {"quantity": "reverse barrier", "definition": "The energy of the saddle less that of the path's end.", "eV": {"r²SCAN+rVV10": 0.32, "rev-vdW-DF2": 0.31, "RPBE": 0.21}, "agreement": "The slab's 2 methods with dispersion span 0.01 eV, or 3% of r²SCAN+rVV10's value.", "zero_point_term_to_add_eV": {"r²SCAN+rVV10": 0.02}}, {"quantity": "largest rise", "definition": "Each method's own largest rise from one state to a later one, between the reactants and the products, among the states that it calculated. In r²SCAN+rVV10 it's from the path's start to the saddle.", "eV": {"r²SCAN+rVV10": 0.95, "rev-vdW-DF2": 0.9, "RPBE": 2.45}, "agreement": "The slab's 2 methods with dispersion span 0.05 eV, or 5% of r²SCAN+rVV10's value.", "zero_point_term_to_add_eV": {"r²SCAN+rVV10": -0.01}}, {"quantity": "adsorption energy", "definition": "The energy of the path's start less that of the reactants apart. It's negative where the gas binds, before it reacts. Only places near the reacting sites were searched.", "eV": {"r²SCAN+rVV10": -1.53, "rev-vdW-DF2": -1.04, "RPBE": 1.7}, "agreement": "The slab's 2 methods with dispersion agree on the sign, and span 0.49 eV, or 32% of r²SCAN+rVV10's value. RPBE, without dispersion, has the opposite sign to r²SCAN+rVV10."}, {"quantity": "reaction energy", "definition": "The energy of the path's end less that of the reactants apart. It's negative where the step releases energy. The product is the minimum in which this path ends, and may not be the lowest.", "eV": {"r²SCAN+rVV10": -0.9, "rev-vdW-DF2": -0.45, "RPBE": 2.24}, "agreement": "The slab's 2 methods with dispersion agree on the sign, and span 0.45 eV, or 50% of r²SCAN+rVV10's value. RPBE, without dispersion, has the opposite sign to r²SCAN+rVV10."}, {"quantity": "reaction energy to the lowest product found", "definition": "The same equation's energy, to the lowest product of a separate search over sites and conformers, which a learned potential proposed and DFT relaxed. No path to that product was calculated. This case's series take this value. Its route or site, before it relaxed: over one Au atom. In it Ti65 is bonded to N85, N94, N76, Au61, Au50 and Au62; N67 is bonded to C68, C66, Au64 and Au63.", "eV": {"r²SCAN+rVV10": -1.08, "rev-vdW-DF2": -0.59, "RPBE": 2.23}, "agreement": "The slab's 2 methods with dispersion agree on the sign, and span 0.49 eV, or 45% of r²SCAN+rVV10's value. RPBE, without dispersion, has the opposite sign to r²SCAN+rVV10."}], "notes": ["No rate is given, since the barrier or the vibrations that were calculated don't support one."], "states": {"about": "All of these are r²SCAN+rVV10's, unless a key names another method. An atom's number is its place in the cell, and a bonded neighbour is any atom within about 1.3 times the sum of the covalent radii, which at a saddle can be a mere contact. Energies count from the surface before the step, with any arriving gas far away. An imaginary wavenumber is from DFT's curvature along a direction that the optimiser's model gave, so its size is a lower limit. Where a molecule has no bound empty level, its LUMO is a state of its box. A d band's centre is taken from 10 eV below the Fermi level to 5 eV above. The dipole is the whole cell's, and is positive where its positive end is on top.", "in_order": [{"state": "the surface before the step", "is": "a minimum", "bonded_neighbours_Å": {"Au63": "9 Au at 2.90 to 2.92", "Au64": "9 Au at 2.90 to 2.92"}, "bader_charges_e": {"Au63": -0.03, "Au64": -0.03}, "work_function_eV": 5.26, "d_band_centres_from_the_fermi_level_eV": {"Au63": -3.68, "Au64": -3.67}, "dipole_e_Å": -0.01}, {"state": "the arriving gas", "is": "a molecule of TiC₈H₂₄N₄", "lengths_Å": {"Ti65–N76": 1.91}, "bonded_neighbours_Å": {"Ti65": "N76 1.91, N94 1.91, N85 1.91, N67 1.91", "N76": "C75 1.44, C77 1.45, Ti65 1.91"}, "bader_charges_e": {"Ti65": 2.07, "N76": -1.22}, "homo_lumo_gap_eV": {"r²SCAN+rVV10": 3.47}}, {"state": "the path's start", "is": "a minimum", "energy_eV": -1.53, "lengths_Å": {"Ti65–N76": 2.0, "Ti65–Au64": 3.37, "N76–Au63": 2.46}, "bonded_neighbours_Å": {"Au63": "N76 2.46, 9 Au at 2.91 to 3.01", "Au64": "9 Au at 2.91 to 3.00", "Ti65": "N94 1.91, N85 1.93, N76 2.00, N67 2.00", "N76": "C77 1.46, C75 1.46, Ti65 2.00, Au63 2.46"}, "bader_charges_e": {"Au63": 0.03, "Au64": 0.02, "Ti65": 2.04, "N76": -1.14, "sum over the atoms from the gas": 0.33}, "work_function_eV": 3.54, "dipole_e_Å": 1.11}, {"state": "the saddle", "is": "a saddle", "energy_eV": -0.58, "lengths_Å": {"Ti65–N76": 3.07, "Ti65–Au64": 2.69, "N76–Au63": 2.15}, "imaginary_wavenumber_per_cm": 35, "bonded_neighbours_Å": {"Au63": "N76 2.15, 9 Au at 2.92 to 3.00", "Au64": "Ti65 2.69, 9 Au at 2.85 to 2.98", "Ti65": "N94 1.89, N85 1.90, N67 1.95, Au64 2.69", "N76": "C77 1.45, C75 1.46, Au63 2.15"}, "bader_charges_e": {"Au63": 0.15, "Au64": -0.3, "Ti65": 2.0, "N76": -0.98, "sum over the atoms from the gas": 0.37}, "work_function_eV": 3.82, "dipole_e_Å": 0.92}, {"state": "the path's end", "is": "a minimum", "energy_eV": -0.9, "lengths_Å": {"Ti65–N76": 4.44, "Ti65–Au64": 2.92, "N76–Au63": 2.12}, "bonded_neighbours_Å": {"Au63": "N76 2.12, 9 Au at 2.94 to 3.00", "Au64": "9 Au at 2.83 to 3.00, Ti65 2.92", "Ti65": "N94 1.89, N85 1.89, N67 1.90, Au64 2.92, Au61 3.01, Au60 3.03", "N76": "C77 1.44, C75 1.44, Au63 2.12"}, "bader_charges_e": {"Au63": 0.16, "Au64": -0.18, "Ti65": 1.96, "N76": -0.96, "sum over the atoms from the gas": 0.44}, "work_function_eV": 3.86, "dipole_e_Å": 0.9, "other_bonds_since_the_reactants": "Au60–Ti65 and Au61–Ti65 formed"}]}, "structures": {"about": "Positions in Å of the reacting groups and the atoms that hold them, with the vacuum along +z. The slab is periodic in its plane, so two bonded atoms may be printed a cell apart. The minima and saddles are r²SCAN+rVV10's.", "the path's start": "Au60 -4.42 4.19 13.08; Au61 -2.93 6.73 13.05; Au63 -0.02 1.66 13.26; Au64 -1.49 4.20 13.24; Ti65 -1.50 2.48 16.13; C66 -2.82 5.17 16.06; N67 -1.59 4.44 15.74; C68 -0.46 5.28 16.12; H69 -2.96 5.24 17.15; H70 -2.76 6.20 15.66; H71 -3.69 4.71 15.60; H72 -0.46 6.20 15.51; H73 0.49 4.78 15.93; H74 -0.52 5.57 17.17; C75 0.24 0.21 16.18; N76 0.23 1.59 15.70; C77 1.53 2.18 16.04; H78 0.38 0.17 17.27; H79 -0.68 -0.32 15.91; H80 1.06 -0.35 15.70; H81 1.60 3.21 15.68; H82 2.34 1.62 15.55; H83 1.70 2.15 17.12; C84 -0.27 3.24 18.73; N85 -1.33 2.52 18.05; C86 -2.13 1.82 19.04; H87 0.40 3.74 18.02; H88 0.35 2.57 19.34; H89 -0.68 4.01 19.40; H90 -2.92 1.24 18.57; H91 -1.51 1.14 19.64; H92 -2.59 2.53 19.74; C93 -3.33 0.02 16.13; N94 -3.11 1.46 16.11; C95 -4.33 2.14 16.51; H96 -2.52 -0.52 15.64; H97 -3.43 -0.34 17.16; H98 -4.25 -0.23 15.59; H99 -4.13 3.18 16.80; H100 -5.07 2.14 15.70; H101 -4.78 1.64 17.38", "the saddle": "Au60 -4.37 4.17 13.12; Au61 -2.91 6.68 13.15; Au63 -0.04 1.68 13.25; Au64 -1.46 4.22 13.18; Ti65 -1.81 4.54 15.82; C66 -4.27 6.21 16.21; N67 -2.83 6.20 15.97; C68 -2.26 7.47 16.37; H69 -4.48 6.40 17.27; H70 -4.75 7.01 15.62; H71 -4.73 5.27 15.91; H72 -2.81 8.31 15.92; H73 -1.22 7.56 16.05; H74 -2.30 7.59 17.47; C75 -0.61 0.77 16.06; N76 -0.18 1.99 15.38; C77 1.12 2.34 15.94; H78 -0.79 0.99 17.12; H79 -1.54 0.39 15.63; H80 0.13 -0.04 16.00; H81 1.48 3.29 15.51; H82 1.89 1.58 15.75; H83 1.03 2.46 17.03; C84 0.72 5.89 16.49; N85 -0.31 4.96 16.91; C86 -0.12 4.55 18.28; H87 0.54 6.26 15.48; H88 1.71 5.41 16.49; H89 0.77 6.76 17.17; H90 -0.80 3.74 18.54; H91 0.91 4.19 18.43; H92 -0.27 5.38 18.98; C93 -3.56 2.17 16.43; N94 -2.94 3.41 16.83; C95 -3.43 3.85 18.12; H96 -3.16 1.83 15.46; H97 -3.38 1.37 17.16; H98 -4.65 2.29 16.31; H99 -3.01 4.82 18.39; H100 -4.52 3.94 18.12; H101 -3.15 3.13 18.90", "the path's end": "Au60 -4.36 4.20 13.19; Au61 -2.92 6.70 13.21; Au63 -0.03 1.71 13.25; Au64 -1.50 4.25 13.22; Ti65 -2.86 5.01 15.70; C66 -5.13 6.72 16.17; N67 -3.69 6.62 16.24; C68 -3.10 7.82 16.79; H69 -5.56 6.82 17.18; H70 -5.44 7.60 15.59; H71 -5.57 5.85 15.69; H72 -3.27 8.68 16.12; H73 -2.03 7.71 16.92; H74 -3.55 8.06 17.76; C75 -0.27 0.47 15.99; N76 0.10 1.72 15.37; C77 1.37 2.15 15.88; H78 -0.34 0.62 17.08; H79 -1.24 0.12 15.63; H80 0.47 -0.34 15.82; H81 1.60 3.17 15.55; H82 2.23 1.51 15.57; H83 1.36 2.13 16.98; C84 -0.20 6.00 16.40; N85 -1.23 5.02 16.66; C86 -0.88 4.20 17.80; H87 -0.50 6.69 15.60; H88 0.73 5.53 16.08; H89 0.01 6.60 17.30; H90 -1.66 3.46 18.00; H91 0.07 3.68 17.64; H92 -0.77 4.83 18.69; C93 -3.13 2.31 16.26; N94 -3.87 3.56 16.36; C95 -5.21 3.33 16.84; H96 -2.11 2.47 15.87; H97 -3.03 1.84 17.25; H98 -3.64 1.60 15.59; H99 -5.74 4.27 17.01; H100 -5.79 2.74 16.11; H101 -5.19 2.77 17.78"}, "notes_on_the_results": {"doubts": ["Another proposed path, which might be lower, came to nothing in DFT. The path has a hump, at which no saddle was found."]}, "run_times": ["search for the step's paths with the learned potential PET-MAD and D3(BJ) (101 atoms): 9,408 s on 16 vCPUs (AMD EPYC).", "first guesses at the step's saddles with the learned potential PET-MAD and D3(BJ) (101 atoms): 497 s on 16 vCPUs (AMD EPYC).", "searches for saddles and their ends with a learned potential, and not DFT, 3 runs (101 atoms): 36 to 928 s each on one shared H100.", "turning groups about their bonds, with no energies: 3 s on 4 vCPUs (AMD EPYC).", "relaxations with a learned potential, and not DFT, 2 runs (101 atoms): 38 to 46 s each on one shared H100.", "checks of the proposed structures with the learned potential PET-MAD and D3(BJ), 2 runs (101 atoms): 31 to 136 s each on 8 vCPUs (AMD EPYC).", "r²SCAN+rVV10 relaxation in our DFT code, with the learned potential PET-MAD choosing the steps, 9 runs (64 to 101 atoms): 79 to 844 s each on 32 vCPUs (AMD EPYC, Intel Xeon).", "r²SCAN+rVV10 single point in our DFT code, with a search for lower electronic states, 12 runs (64 to 101 atoms): 459 to 1,413 s each on 32 vCPUs (AMD EPYC, Intel Xeon).", "r²SCAN+rVV10 relaxation of a molecule in our DFT code, with the learned potential PET-MAD choosing the steps (37 atoms): 38 s on 16 vCPUs (AMD EPYC).", "r²SCAN+rVV10 single point of a molecule in our DFT code, with a search for lower electronic states (37 atoms): 40 s on 16 vCPUs (AMD EPYC).", "r²SCAN+rVV10 search for saddles and their ends in our DFT code, with the learned potential PET-MAD choosing the steps (101 atoms): 27,910 s on 32 vCPUs (AMD EPYC).", "search for the lowest product with the learned potential PET-MAD and D3(BJ) (101 atoms): 588 s on 16 vCPUs (AMD EPYC).", "rev-vdW-DF2 single point in our DFT code, with a search for lower electronic states, 2 runs (64 to 101 atoms): 333 to 751 s each on 32 vCPUs (AMD EPYC, Intel Xeon).", "RPBE single point in our DFT code, with a search for lower electronic states, 2 runs (64 to 101 atoms): 882 to 908 s each on 32 vCPUs (Intel Xeon).", "rev-vdW-DF2 single point of a molecule in our DFT code, with a search for lower electronic states (37 atoms): 34 s on 16 vCPUs (AMD EPYC).", "RPBE single point of a molecule in our DFT code, with a search for lower electronic states (37 atoms): 15 s on 16 vCPUs (AMD EPYC).", "rev-vdW-DF2 single points on 3 structures in our DFT code, with a search for lower electronic states (101 atoms): 988 s on 32 vCPUs (AMD EPYC).", "RPBE single points on 3 structures in our DFT code, with a search for lower electronic states (101 atoms): 1,058 s on 32 vCPUs (AMD EPYC).", "r²SCAN+rVV10 force constants by finite differences in our DFT code, 4 runs (64 to 101 atoms): 447 to 10,346 s each on 32 vCPUs (AMD EPYC, Intel Xeon).", "r²SCAN+rVV10 force constants by finite differences in our DFT code (37 atoms): 607 s on 16 vCPUs (AMD EPYC)."]}